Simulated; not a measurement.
{"material": "amorphous Ge₃₁Si₁₆Ga₅Te₄₈", "family": "chalcogenide glasses", "design": {"Ge": 31, "As": 0, "Sb": 0, "Si": 16, "Ga": 5, "chalcogens": {"Te": 100}}, "nominal_atomic_percent": {"Ge": 31, "Si": 16, "Ga": 5, "Te": 48.0}, "method": "A learned potential (a NEP fitted to r²SCAN-D3) cooled 16 melts of about 400 atoms from 1400 K at 0.5 K/ps in LAMMPS. The melts were cooled under 0.1 GPa, which was then released. The densities and neighbours are the potential's, at 300 K, over the 16 that stayed amorphous. The mean coordination counts an atom's neighbours, which lie within 1.18 times the sum of the covalent radii. The neighbours are counted in the same way. The rest are means over small cells, which the potential quenched faster. r²SCAN-D3 in the DFT code relaxed the atoms without spin, in a cell whose volume the potential had set, and HSE06 was run on the result. A gap lies between a cell's highest filled and lowest empty levels at Γ. The gap without tail states leaves about four orbitals per hundred atoms out of each band. The formation energy is from the elements' crystals, with no correction. The quench is many orders of magnitude faster than any real melt's, and the glass has no hydrogen or pores, so a deposited film may be denser or lighter. This composition may crystallise or unmix when it is really melted. In tests r²SCAN-D3 lowered the potential's resting cells by 20 to 75 meV/atom, so the potential's structures are approximate.", "check_against_measurements": {"summary": "This method's density was compared with 44 bulk chalcogenide glasses. It was 5% low on average and 12% low at worst, and a change between any two was off by 4.4% (root mean square). Between like glasses of one series it did no better than keeping the volume of an atom constant. The error follows the composition, for a reason that is unchecked. Ge–As–Se glasses with at most 25% Ge and at least 60% Se were 6 to 10% too light and GeS₂ 12%, while selenides with 33 to 40% Ge were within 2%, glasses with Ga within about 3%, and tellurides 0 to 5% too light. The number density is the same quantity over the known mean mass, so it has the same errors. No deposited film was compared, and nor was any gap, formation energy or coordination number.", "properties": {"density": {"bar": "met", "least_change_taken_as_resolved": "13%"}, "number density": {"bar": "met", "least_change_taken_as_resolved": "13%"}}}, "density_g_per_cm3": {"mean": 4.859, "standard_error": 0.006}, "atoms_per_nm3": {"mean": 31.893, "standard_error": 0.042}, "mean_coordination": {"mean": 3.129, "standard_error": 0.006}, "formation_energy_ev_per_atom": {"mean": 0.04, "standard_error": 0.004}, "r2scan_gap_ev": {"mean": 0.471, "standard_error": 0.037}, "r2scan_gap_without_tail_states_ev": {"mean": 1.129, "standard_error": 0.027}, "hse06_gap_ev": {"mean": 0.704, "standard_error": 0.06}, "hse06_gap_without_tail_states_ev": {"mean": 1.454, "standard_error": 0.03}, "each_glass_density_g_per_cm3": [4.834, 4.851, 4.857, 4.847, 4.885, 4.798, 4.856, 4.883, 4.891, 4.874, 4.864, 4.881, 4.814, 4.878, 4.863, 4.865], "neighbours": {"Ga": {"Ge": {"number": 0.45, "distance_angstrom": 2.496}, "Si": {"number": 0.225, "distance_angstrom": 2.417}, "Te": {"number": 3.316, "distance_angstrom": 2.67}}, "Ge": {"Ga": {"number": 0.073, "distance_angstrom": 2.496}, "Ge": {"number": 1.145, "distance_angstrom": 2.53}, "Si": {"number": 0.466, "distance_angstrom": 2.427}, "Te": {"number": 2.033, "distance_angstrom": 2.73}}, "Si": {"Ga": {"number": 0.07, "distance_angstrom": 2.417}, "Ge": {"number": 0.902, "distance_angstrom": 2.427}, "Si": {"number": 0.951, "distance_angstrom": 2.36}, "Te": {"number": 2.076, "distance_angstrom": 2.545}}, "Te": {"Ga": {"number": 0.345, "distance_angstrom": 2.67}, "Ge": {"number": 1.313, "distance_angstrom": 2.73}, "Si": {"number": 0.692, "distance_angstrom": 2.545}, "Te": {"number": 0.019, "distance_angstrom": 3.053}}}, "small_cells": {"asked": 6, "relaxed": 6, "with_hse06": 6, "whose_relaxation_ended_early": 0, "with_crystalline_order": 0}, "run_times": ["a learned potential's quench at 0.5 K/ps in LAMMPS, 4 melts to a run, 4 runs (400 atoms): 6,084 to 6,346 s each on 4 vCPUs (AMD EPYC).", "a learned potential's quench of 6 small cells in LAMMPS (81 atoms): 265 s on 4 vCPUs (AMD EPYC).", "r²SCAN-D3 relaxation, 6 runs (80 to 81 atoms): 143 to 323 s each on 16 vCPUs (AMD EPYC).", "r²SCAN-D3 single point, 6 runs (80 to 81 atoms): 9 to 26 s each on 16 vCPUs (AMD EPYC, Intel Xeon).", "HSE06 single point, 6 runs (80 to 81 atoms): 45 to 51 s each on 16 vCPUs (AMD EPYC, Intel Xeon)."]}